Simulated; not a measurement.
{"formula": "Sc3ZnAl3Ge2", "space_group": "P-62m", "property": "relaxed structure and formation energy", "method": {"name": "r²SCAN", "program": "dft", "known_error": "On alloys and other crystals with few anions or none in our tests, it missed measured formation enthalpies by 0.05 eV per atom and volumes by 1.5% on average. Its competing phases and elements may have used any of our builds. Put on one zero, their energies agreed within 0.13 meV per atom in nine of ten, but about one magnetic run in fifty ended in another state."}, "notes": ["A learned potential took the relaxation's first steps, and DFT finished it. No distortion of lower symmetry was looked for, except any that an order of spins or orbitals brings, so the crystal may be unstable against one.", "The hull is built from a list of measured and predicted phases of these elements, in the same method. Most of those were relaxed by a learned potential and then loosely by DFT, which in a few left the potential's cell as it was.", "In our tests the cohesive energies of 22 transition metals missed by 0.4 eV per atom on average, and a compound carries its elements' errors in proportion.", "The states at the Fermi level are averaged over about 0.1 eV.", "The formation energy is relative to hcp Sc (ferromagnetic in r²SCAN, unlike the real metal; the moments lower that metal by about 40 meV per Sc atom), hcp Zn, fcc Al and diamond Ge.", "Our list of phases has no other structure of this formula, so none was compared."], "values": {"formation_energy_eV_per_atom": -0.619, "energy_above_hull_meV_per_atom": 6, "cohesive_energy_eV_per_atom": 4.18, "band_gap_eV": 0.0, "states_at_fermi_level_per_eV_per_atom": 0.48, "unenhanced_sommerfeld_coefficient_mJ_per_K2_per_mol_of_atoms": 1.14, "density_g_per_cm3": 4.48, "volume_Å3_per_atom": 17.55, "magnetic_order": "none", "dimensions_of_bonding": 3, "is_polar": false, "nearest_neighbours_Å": {"Zn–Al": 2.58, "Al–Ge": 2.62, "Sc–Zn": 2.72}, "neighbours": {"Sc": "1 Zn at 2.72 Å, 4 Ge at 2.86 Å, 6 Al (4 at 3.09 and 2 at 3.12 Å) and 4 Sc at 3.60 Å", "Zn": "6 Al at 2.58 Å and 3 Sc at 2.72 Å", "Al": "2 Zn at 2.58 Å, 2 Ge at 2.62 Å, 2 Al at 2.88 Å and 6 Sc (4 at 3.09 and 2 at 3.12 Å)", "Ge": "3 Al at 2.62 Å and 6 Sc at 2.86 Å"}, "shortest_distances_of_other_pairs_Å": {"Ge–Ge": 3.92, "Zn–Zn": 3.95}, "lowest_mixture_of_other_formulas": [{"formula": "ScAl3", "space_group": "Pm-3m", "share_of_atoms": 0.333, "formation_energy_eV_per_atom": -0.481, "structure_is_from": "the Materials Project"}, {"formula": "ScAlGe", "space_group": "Cmcm", "share_of_atoms": 0.25, "formation_energy_eV_per_atom": -0.639, "structure_is_from": "the Materials Project"}, {"formula": "Sc3Zn4Ge2", "space_group": "P-62m", "share_of_atoms": 0.25, "formation_energy_eV_per_atom": -0.625, "structure_is_by_analogy": true}, {"formula": "ScGe", "space_group": "Cmcm", "share_of_atoms": 0.167, "formation_energy_eV_per_atom": -0.895, "structure_is_from": "the Materials Project"}], "energy_above_that_mixture_meV_per_atom": 6}, "structure": {"cell": {"a": 6.797, "c": 3.948}, "sites": [["Sc", "3f", 0.4003, 0, 0], ["Zn", "1a", 0, 0, 0], ["Al", "3g", 0.7551, 0, 0.5], ["Ge", "2d", "1/3", "2/3", 0.5]], "relaxed_in": "r²SCAN", "before_relaxation": {"source": "a calculated one from the Alexandria database", "space_group": "P-62m", "cell": {"a": 6.847, "c": 3.956}, "sites": [["Sc", "3f", 0.399, 0, 0], ["Zn", "1a", 0, 0, 0], ["Al", "3g", 0.7534, 0, 0.5], ["Ge", "2d", "1/3", "2/3", 0.5]]}}, "notes_on_the_results": {"notes": ["No lower state came from starting with parallel or opposed spins."]}, "run_times": {"relaxation_and_ground_state": ["The learned potential PET-MAD, first guess at the structure, which DFT may not use (9 atoms): 11 s on 4 vCPUs (AMD EPYC).", "r²SCAN single point, 11 runs: from 8 s (9 atoms, 243 k-points, light settings) to 29 s (18 atoms, 135 k-points, spin-polarised, light settings) on 4 vCPUs (AMD EPYC), summing to 3.1 min.", "r²SCAN single point, 3 runs (18 atoms, spin-polarised, light settings): from 14 s to 20 s (both of those: 180 k-points) on 16 vCPUs (AMD EPYC), summing to 53 s.", "r²SCAN relaxation (9 atoms, 360 k-points, 5 steps): 24 s on 4 vCPUs (AMD EPYC).", "r²SCAN single point with band energies (9 atoms, 360 k-points, bands at 144 k-points): 9 s on 16 vCPUs (AMD EPYC).", "Together these used 31 vCPU-minutes."]}}